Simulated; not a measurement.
{"formula": "Na4Y3ScS8", "space_group": "R-3m", "property": "electric field gradients and quadrupole couplings", "method": {"name": "r²SCAN", "program": "dft", "known_error": "In our tests on 74 crystals, 83 quadrupole couplings of various elements lay typically 10% from the measured ones, and within 25% four times in five, though small ones can be far off."}, "notes": ["The gradients are for atoms at rest. Vzz is the tensor's principal value of largest size. A coupling is the size of eQVzz/h, for the isotope's tabulated quadrupole moment Q (Stone, IAEA, INDC(NDS)-0833, 2021). A site's number counts its element's sites in the structure's order.", "The remaining notes are on the crystal's structure and ground state.", "The gap in r²SCAN is typically 20 to 30% too narrow, by our tests."], "values": {"sites": {"Na1": {"Vzz_1e21_V_per_m2": -0.109, "asymmetry": 0.0, "Vzz_axis": "along c", "isotope": "23Na", "quadrupole_coupling_size_MHz": 0.274, "highest_NQR_line_MHz": 0.137}, "Na2": {"Vzz_1e21_V_per_m2": -0.21, "asymmetry": 0.38, "Vzz_axis": "at 46° to its shortest bond (to S)", "isotope": "23Na", "quadrupole_coupling_size_MHz": 0.536, "highest_NQR_line_MHz": 0.274}, "Y": {"Vzz_1e21_V_per_m2": 1.87, "asymmetry": 0.24}, "Sc": {"Vzz_1e21_V_per_m2": 0.25, "asymmetry": 0.0, "isotope": "45Sc", "quadrupole_coupling_size_MHz": 1.32, "highest_NQR_line_MHz": 0.283}, "S1": {"Vzz_1e21_V_per_m2": 0.4, "asymmetry": 0.0, "isotope": "33S", "quadrupole_coupling_size_MHz": 0.67, "highest_NQR_line_MHz": 0.335}, "S2": {"Vzz_1e21_V_per_m2": 1.89, "asymmetry": 0.12, "isotope": "33S", "quadrupole_coupling_size_MHz": 3.18, "highest_NQR_line_MHz": 1.59}}}, "structure": {"cell": {"a": 7.849, "c": 19.829}, "sites": [["Na", "3a", 0, 0, 0], ["Na", "9e", 0.5, 0, 0], ["Y", "9d", 0.5, 0, 0.5], ["Sc", "3b", 0, 0, 0.5], ["S", "6c", 0, 0, 0.2434], ["S", "18h", 0.1611, 0.8389, 0.5746]], "relaxed_in": "r²SCAN", "starting_structure": "a calculated one from the Alexandria database"}, "ground_state": {"method": "r²SCAN", "program": "dft", "energy_above_hull_meV_per_atom": 9, "magnetic_order": "none"}, "run_times": {"this_property": ["r²SCAN single point with electric field gradients (16 atoms, 5×5×5 k-mesh): 6 s on 4 vCPUs (AMD EPYC)."]}}